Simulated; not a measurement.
{"formula": "Ba3Cu2Fe2O5Se2", "space_group": "I4/mmm", "property": "band gap and magnetic moments under pressure", "method": {"name": "r²SCAN, from cells of slightly less and more volume with the shape and atoms relaxed, at 0 K", "program": "dft", "known_error": "In our tests of r²SCAN on nine mostly stiff crystals without moments, the gap's dE/d ln V was on average 1.0 eV from the measured one and its dE/dP 7 meV per GPa, though a soft crystal's error per GPa can be many times that, and those tests say nothing of a magnet's slopes."}, "notes": ["The remaining notes are on the crystal's structure and ground state.", "r²SCAN can choose the wrong magnetic order, or give one to a crystal that really has none."], "caution": "The crystal's structure or ground state is in some doubt; see the notes after the results.", "structure": {"cell": {"a": 4.025, "c": 28.463}, "sites": [["Ba", "2a", 0, 0, 0], ["Ba", "4e", 0, 0, 0.1387], ["Cu", "4d", 0, 0.5, 0.25], ["Fe", "4e", 0, 0, 0.434], ["O", "2b", 0, 0, 0.5], ["O", "8g", 0, 0.5, 0.076], ["Se", "4e", 0, 0, 0.3017]], "relaxed_in": "r²SCAN", "starting_structure": "a calculated one from the Open Quantum Materials Database"}, "values": {"gap_slope_with_pressure_meV_per_GPa": 43.3, "gap_slope_with_log_volume_eV": -3.89, "least_direct_gap_slope_with_log_volume_eV": -4.08, "log_moment_slope_with_log_volume": 0.1, "hydrostatic_bulk_modulus_GPa": 90.0}, "ground_state": {"method": "r²SCAN", "program": "dft", "energy_above_hull_meV_per_atom": 9, "band_gap_eV": 0.24, "magnetic_order": "antiferromagnetic"}, "notes_on_the_results": {"notes": ["With 1% less and more volume (steps of 0.01 in ln V), and the shape and atoms relaxed, in the same magnetic order, the pressure changes by +0.92 and −0.88 GPa, which is a bulk modulus of 90.0 GPa. Each 1% of volume changes a by 0.24% and c by 0.52%.", "The r²SCAN gap changes by +40 meV when squeezed and by −38 meV when stretched, so dE/d ln V is −3.89 eV and dE/dP is 43.3 meV per GPa.", "The least direct gap changes by +42 meV when squeezed and by −39 meV when stretched, so its dE/d ln V is −4.08 eV and its dE/dP is 45.3 meV per GPa.", "The integral of the spin density's size, which is 0.60 μB per atom, changes by −0.10% when squeezed and by +0.10% when stretched, so d ln m/d ln V is 0.10.", "The remaining notes are on the crystal's structure and ground state.", "Without a U, the gap in r²SCAN of a compound with moments on an open d shell can be several times too narrow."]}, "run_times": {"this_property": ["r²SCAN relaxation in a fixed cell, 6 runs (28 atoms, 80 k-points, spin-polarised): from 33 s (1 step) to 2.4 min (3 steps) on 16 vCPUs (AMD EPYC), summing to 6.7 min.", "r²SCAN single point with band energies, 3 runs (28 atoms, 80 k-points, bands at 61 k-points, spin-polarised): 52 to 75 s each on 16 vCPUs, summing to 3.0 min.", "Together these used 2.6 vCPU-hours."]}}